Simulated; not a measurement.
{"formula": "BiIrSe", "space_group": "P2_13", "property": "phonon spectrum", "method": {"name": "harmonic phonons by finite displacements in r²SCAN", "program": "The DFT code for the forces and phonopy 4.13 for the interpolation, with our own scripts for the force constants and sums", "known_error": "In our tests of r²SCAN on insulators without moments, the highest optical frequency at Γ, without any longitudinal shift, was typically 1.3% from the measured one (91 crystals) and the entropy at 298 K 1.2% (62), with nine in ten within about 6 and 4%, but one soft polar mode was 30% too low."}, "notes": ["The force constants are from frozen waves at 4 distinct wavevectors, on a superlattice that is at least 12 Å across.", "The LO–TO splitting is from Born charges and ε∞ found by perturbation theory with r²SCAN.", "The optical frequencies at Γ are without the shift of the longitudinal modes.", "The sums over the modes are given whether or not the crystal survives to each temperature, and leave out anharmonicity and thermal expansion.", "An instability between the calculated wavevectors could be missed, as could a weak one to a uniform strain.", "The Debye temperature is that of a Debye spectrum with the same mean frequency, and can lie far from the usual one, which rests on the sound waves.", "The dispersion's lines are in the reciprocal axes of the conventional cell, and run from Γ up to the wave that doubles the primitive cell. A point with * is interpolated, which is least sure for the lowest branches, and can make a real mode imaginary. At ζ = 0 the longitudinal modes have their shift for that direction.", "The vibrations are calculated without spin–orbit coupling, which can shift them with such heavy atoms.", "The remaining notes are on the crystal's structure and ground state.", "Without spin–orbit coupling, the gap in r²SCAN of a compound of Pb, Bi or Po can be far wider than the real one, as it is in PbTe and Bi₂Te₃.", "With spin–orbit coupling a gap in r²SCAN is usually too narrow, so it needn't be nearer the real one than the gap without."], "values": {"has_imaginary_modes": false, "highest_frequency_cm-1": 216, "optical_frequencies_at_gamma_cm-1": [82, 85, 85, 85, 94, 94, 118, 118, 118, 132, 137, 137, 137, 151, 151, 156, 156, 156, 168, 168, 168, 196, 196, 196, 198, 198, 198, 206, 206, 206, 213, 213, 213], "highest_longitudinal_frequency_at_gamma_cm-1": 215, "frequencies_at_zone_boundary_cm-1": {"X": [56, 56, 58, 58, 96, 96, 97, 97, 100, 100, 108, 108, 130, 130, 132, 132, 157, 157, 162, 162, 163, 163, 172, 172, 191, 191, 194, 194, 201, 201, 207, 207, 208, 208, 213, 213], "M": [73, 73, 77, 77, 88, 88, 89, 89, 97, 97, 105, 105, 131, 131, 136, 136, 153, 153, 158, 158, 169, 169, 171, 171, 194, 194, 195, 195, 202, 202, 208, 208, 211, 211, 214, 214], "R": [84, 84, 84, 84, 86, 86, 86, 86, 95, 95, 95, 95, 144, 144, 144, 144, 148, 148, 148, 148, 165, 165, 165, 165, 200, 200, 200, 200, 206, 206, 206, 206, 216, 216, 216, 216]}, "dispersion_cm-1": {"(ζ, 0, 0)": {"ζ = 0": [0, 0, 0, 82, 85, 85, 88, 94, 94, 118, 118, 119, 132, 137, 137, 140, 151, 151, 156, 156, 163, 168, 168, 171, 196, 196, 196, 198, 198, 198, 206, 206, 209, 213, 213, 215], "ζ = 1/4*": [30, 30, 56, 78, 78, 88, 93, 94, 99, 109, 112, 116, 132, 133, 135, 138, 154, 156, 158, 158, 162, 166, 169, 172, 192, 194, 195, 198, 199, 203, 204, 206, 209, 212, 213, 214], "ζ = 1/2": [56, 56, 58, 58, 96, 96, 97, 97, 100, 100, 108, 108, 130, 130, 132, 132, 157, 157, 162, 162, 163, 163, 172, 172, 191, 191, 194, 194, 201, 201, 207, 207, 208, 208, 213, 213]}, "(ζ, ζ, 0)": {"ζ = 0": [0, 0, 0, 82, 85, 85, 88, 94, 94, 118, 118, 119, 132, 137, 137, 140, 151, 151, 156, 156, 163, 168, 168, 171, 196, 196, 196, 198, 198, 198, 206, 206, 209, 213, 213, 215], "ζ = 1/4*": [42, 48, 71, 78, 82, 85, 93, 94, 100, 104, 106, 111, 130, 133, 135, 139, 154, 155, 157, 162, 164, 165, 170, 173, 192, 194, 195, 196, 200, 202, 204, 207, 209, 212, 213, 214], "ζ = 1/2": [73, 73, 77, 77, 88, 88, 89, 89, 97, 97, 105, 105, 131, 131, 136, 136, 153, 153, 158, 158, 169, 169, 171, 171, 194, 194, 195, 195, 202, 202, 208, 208, 211, 211, 214, 214]}, "(ζ, ζ, ζ)": {"ζ = 0": [0, 0, 0, 82, 85, 85, 88, 94, 94, 118, 118, 119, 132, 137, 137, 140, 151, 151, 156, 156, 163, 168, 168, 171, 196, 196, 196, 198, 198, 198, 206, 206, 209, 213, 213, 215], "ζ = 1/4*": [55, 55, 77, 82, 83, 86, 92, 94, 100, 101, 103, 104, 129, 133, 137, 139, 152, 153, 158, 159, 164, 166, 171, 173, 192, 195, 197, 198, 199, 201, 206, 208, 210, 212, 214, 214], "ζ = 1/2": [84, 84, 84, 84, 86, 86, 86, 86, 95, 95, 95, 95, 144, 144, 144, 144, 148, 148, 148, 148, 165, 165, 165, 165, 200, 200, 200, 200, 206, 206, 206, 206, 216, 216, 216, 216]}}, "density_of_states": {"bin_width_cm-1": 20, "percent_of_modes": [0, 1, 2, 7, 15, 8, 11, 10, 13, 12, 21]}, "mean_frequency_cm-1": 148, "mean_frequency_by_element_cm-1": {"Bi": 120, "Ir": 136, "Se": 187}, "debye_temperature_of_the_mean_frequency_K": 283, "widest_gap_cm-1": 17, "branch_groups": [{"branches": 12, "range_cm-1": [0, 119], "kinetic_energy_percent": {"Bi": 58, "Ir": 33}}, {"branches": 12, "range_cm-1": [128, 173], "kinetic_energy_percent": {"Ir": 53, "Bi": 35, "Se": 11}}, {"branches": 12, "range_cm-1": [190, 216], "kinetic_energy_percent": {"Se": 80, "Ir": 14}}], "zero_point_energy_meV_per_atom": 27.4, "vibrational_free_energy_meV_per_atom": {"50 K": 27, "100 K": 23, "200 K": 2, "298 K": -30, "600 K": -171, "1000 K": -419}, "vibrational_entropy_J_per_K_mol_atoms": {"50 K": 3.7, "100 K": 12.5, "200 K": 26.5, "298 K": 35.8, "600 K": 52.8, "1000 K": 65.4}, "isochoric_heat_capacity_J_per_K_mol_atoms": {"50 K": 8.0, "100 K": 17.2, "200 K": 22.5, "298 K": 23.8, "600 K": 24.7, "1000 K": 24.8}, "isochoric_specific_heat_at_298_K_J_per_g_K": 0.149, "mean_on_site_force_constant_N_per_m": {"Bi": 202, "Ir": 228, "Se": 169}, "rms_displacement_along_one_axis_at_298_K_Å": {"Bi": 0.063, "Ir": 0.059, "Se": 0.064}, "rms_displacement_along_one_axis_at_0_K_Å": {"Bi": 0.028, "Ir": 0.027, "Se": 0.035}}, "structure": {"cell": {"a": 6.345}, "sites": [["Bi", "4a", 0.3703, 0.3703, 0.3703], ["Ir", "4a", 0.0132, 0.0132, 0.0132], ["Se", "4a", 0.6208, 0.6208, 0.6208]], "relaxed_in": "r²SCAN", "starting_structure": "a calculated one from the Materials Project"}, "ground_state": {"method": "r²SCAN", "program": "dft", "energy_above_hull_meV_per_atom": 0, "magnetic_order": "none"}, "notes_on_the_results": {"notes": ["The zone's boundary is listed only where a wave doubles the cell. The softest mode there has 50% of its kinetic energy on Bi, 36% on Ir and 13% on Se, and moves the atoms mostly across the wavevector. Bi moves furthest."]}, "run_times": {"this_property": ["r²SCAN single point (12 atoms, 256 k-points): 25 s on 4 vCPUs (AMD EPYC).", "r²SCAN single point, 27 runs: from 31 s (12 atoms, 256 k-points) to 1.9 min (24 atoms, 128 k-points) on 16 vCPUs (AMD EPYC), summing to 36 min.", "r²SCAN DFPT permittivity and Born charges with their ground state (12 atoms, 5×5×5 k-mesh, further k-points of its own for the field's response): 38 s on 16 vCPUs (AMD EPYC).", "phonopy, phonon spectrum and thermal properties from given force constants (12 atoms): 2 s on 4 vCPUs (Intel Xeon).", "phonopy, phonon density of states from given force constants (12 atoms): 1 s on 4 vCPUs (Intel Xeon).", "phonopy, phonon dispersion from given force constants (12 atoms): 1 s on 4 vCPUs (Intel Xeon).", "Together these used 9.7 vCPU-hours."]}}